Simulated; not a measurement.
{"property": "how strain changes a hop's barrier", "host": "fcc Cu", "formula": "Cu", "defect": "Pd on a site of Cu paired with a vacancy of Cu", "symbol": "Pd_Cu–v_Cu", "method": "Plane-wave PAW DFT, in a supercell of 108 sites with 4×4×4 k-points, Methfessel–Paxton smearing of 0.2 eV and the defect's own symmetry, at 0 K and without vibrations, dispersion or spin–orbit coupling. The starts are the lowest form and the highest saddle of the lowest path for long-range travel that a search with elastic bands had found in r²SCAN, without strain and with an older build. That path keeps the vacancy within 3.6 Å of the guest. PBEsol relaxed the atoms to 0.005 eV/Å without strain, and to 0.01 at each strain of the series. The saddle, to twice those forces, came from a minimum-mode search on 2×2×2 k-points that tested its curvature and order once but not its ends, and was mostly followed by relaxations across that mode and our own Newton steps along it. r²SCAN and RPBE each moved the atoms again, without strain. Each method has its own lattice and elastic constants, and its cutoff's middle is 390 eV in PBEsol, 450 eV in r²SCAN and 390 eV in RPBE. Each relaxed cell was searched for lower electronic states of that symmetry. A strained one starts from the unstrained structure and magnetic order, so another form may come lower under strain. Dipoles come from the stress less the perfect supercell's, averaged over the defect's own symmetry.", "known_error": "This kind missed its check against measurements. The main methods missed five measured migration volumes, all small and four of them in metals, by 93% of their mean size on average, and one in its sign. PBEsol came within 15% on average of ten activation volumes of diffusion in Cu, Ag, Au and Al, but those are mostly the vacancy's formation. Five interstitials' anisotropies at rest in bcc metals came within 4% on average, though four were measured only as one range. No compound or saddle's anisotropy was checked. The k-mesh suits the barrier and the migration volume, in which its error mostly cancels, but is coarse for each state's own relaxation volume and dipole. ", "definitions": "Strain and stress are positive in tension. The conventional cell's a lies along x and its b in the plane of x and y, and tensors are listed as xx, yy, zz, yz, xz and xy. The elastic dipole is minus the formation energy's slope in the strain, with the atoms' chemical potentials fixed. The relaxation volume is that energy's slope in the pressure, where 1 Å³ is 6.24 meV/GPa. It's the crystal's change of volume at a fixed number of sites. An atom's listed neighbours are only its nearest, and may leave out bonds that are over about a tenth longer. So these volumes and the series leave out the new site that a vacancy's atom may take elsewhere, which its formation volume and enthalpy would include. The barrier is the saddle's energy over the lowest form's, which needn't lie beside it, and leaves out the defect's formation. The migration dipole is the saddle's less the mean over the lowest form's orientations, and a positive migration volume means that pressure raises the barrier. Under biaxial strain the crystal is a film on the named plane with a free face, and under uniaxial stress a bar along the named direction with free sides, both by linear elasticity. Slopes are for the printed orientation under each equivalent plane or direction. The series takes at each sign the one that lowers the energy most, as if the defect could turn, and does so for the form and the saddle separately, so it gives the easiest copy of this hop, which needn't be enough for long-range travel. The barrier's slopes hold only while a strain splits the lowest form's orientations by less than kT.", "notes": ["Another saddle on the path lay within 0.15 eV of this one, and could become the highest under strain.", "Another form lay within 0.15 eV of the lowest, and could fall below it under strain."], "host_crystal": {"space_group": "Fm-3m", "a_b_c_Å": {"PBEsol": [3.563, 3.563, 3.563], "r²SCAN": [3.576, 3.576, 3.576], "RPBE": [3.673, 3.673, 3.673]}, "volume_per_atom_Å3": {"PBEsol": 11.31, "r²SCAN": 11.43, "RPBE": 12.39}, "bulk_modulus_GPa": {"PBEsol": 168, "r²SCAN": 163, "RPBE": 124}, "elastic_constants_in_PBEsol_GPa": {"C11": 210, "C12": 148, "C44": 93}}, "lowest_form": {"structure_in_PBEsol": {"point_group_within_0.04_Å": "mm2", "in_words": "One Pd has 11 Cu at 2.52 to 2.60 Å, and lies on a site of Cu, which in the perfect crystal has 12 neighbours at a mean 2.52 Å. A site of Cu, which in the perfect crystal has 12 neighbours at a mean 2.52 Å, is empty, with 1 Pd at 2.44 Å and 11 Cu at 2.48 to 2.53 Å from its middle.", "nearest_atoms_Å": ["Pd -0.86 -0.86 0.00", "Cu -0.89 2.61 0.00", "Cu 2.61 -0.89 0.00", "Cu 0.86 2.62 1.76", "Cu 2.62 2.62 0.00", "Cu 2.62 0.86 1.76", "Cu 0.86 2.62 -1.76", "Cu 2.62 0.86 -1.76", "Cu 0.89 -0.91 1.81", "Cu -0.91 0.89 1.81", "Cu 0.89 -0.91 -1.81", "Cu -0.91 0.89 -1.81", "Cu -2.72 0.89 0.00", "Cu 0.89 -2.72 0.00", "Cu -2.72 -0.91 1.80", "Cu -0.91 -2.72 1.80", "Cu -2.72 -0.91 -1.80", "Cu -0.91 -2.72 -1.80", "Cu -2.70 -2.70 0.00"]}, "Bader_charges_and_volumes_in_PBEsol": "Pd -0.37 e and 16.0 Å³", "elastic_dipole_eV": {"PBEsol": [-0.7, -0.7, 0.2, 0.0, 0.0, -0.5], "r²SCAN": [-0.4, -0.4, 0.5, 0.0, 0.0, -0.6], "RPBE": [-0.4, -0.4, 0.2, 0.0, 0.0, -0.4]}, "relaxation_volume_Å3": {"PBEsol": -0.4, "r²SCAN": -0.1, "RPBE": -0.2}}, "saddle": {"structure_in_PBEsol": {"point_group_within_0.04_Å": "mmm", "in_words": "One Pd lies between the sites, with 4 Cu at 2.41 Å. A site of Cu, which in the perfect crystal has 12 neighbours at a mean 2.52 Å, is empty, with 7 Cu at 2.44 to 2.48 Å and 4 Cu at 2.72 Å from its middle. A second has the same distances.", "nearest_atoms_Å": ["Pd 0.00 0.00 0.00", "Cu 0.95 -0.95 2.00", "Cu -0.95 0.95 2.00", "Cu 0.95 -0.95 -2.00", "Cu -0.95 0.95 -2.00", "Cu -2.59 0.86 0.00", "Cu -0.86 2.59 0.00", "Cu 2.59 -0.86 0.00", "Cu 0.86 -2.59 0.00", "Cu 2.62 2.62 0.00", "Cu -2.62 -2.62 0.00", "Cu -2.62 -0.87 1.77", "Cu 0.87 2.62 1.77", "Cu 2.62 0.87 1.77", "Cu -0.87 -2.62 1.77", "Cu -2.62 -0.87 -1.77", "Cu 0.87 2.62 -1.77", "Cu 2.62 0.87 -1.77", "Cu -0.87 -2.62 -1.77"]}, "Bader_charges_and_volumes_in_PBEsol": "Pd -0.28 e and 17.3 Å³", "elastic_dipole_eV": {"PBEsol": [-1.8, -1.8, 5.1, 0.0, 0.0, -2.1], "r²SCAN": [-1.3, -1.3, 5.3, 0.0, 0.0, -2.0], "RPBE": [-1.2, -1.2, 4.7, 0.0, 0.0, -1.7]}, "relaxation_volume_Å3": {"PBEsol": 0.5, "r²SCAN": 0.9, "RPBE": 1.0}}, "hop": {"largest_moves_between_its_ends": "Pd by (1.7, 1.7, 0.0) Å", "barrier_eV": {"PBEsol": 0.98, "r²SCAN": 0.95, "RPBE": 0.85}, "migration_dipole_eV": {"PBEsol": [-1.4, -1.4, 5.6, 0.0, 0.0, -2.1], "r²SCAN": [-1.2, -1.2, 5.4, 0.0, 0.0, -2.0], "RPBE": [-1.0, -1.0, 4.9, 0.0, 0.0, -1.7]}, "migration_volume_Å3": {"PBEsol": 0.9, "r²SCAN": 1.0, "RPBE": 1.2}, "slopes_of_the_barrier": {"meV_per_%_of_biaxial_strain": {"(1 1 1), (1 1 -1)": {"PBEsol": -36, "r²SCAN": -36, "RPBE": -32}, "(1 -1 -1), (1 -1 1)": {"PBEsol": 12, "r²SCAN": 9, "RPBE": 7}}, "meV_per_%_of_strain_under_uniaxial_stress": {"[1 0 0], [0 1 0]": {"PBEsol": 31, "r²SCAN": 29, "RPBE": 26}, "[0 0 1]": {"PBEsol": -67, "r²SCAN": -64, "RPBE": -57}}}, "classical_rates_with_an_assumed_prefactor_of_1e13_per_s": {"at_400_°C": {"log10_of_hops_per_s": {"PBEsol": 5.7, "r²SCAN": 5.9, "RPBE": 6.6}, "factor_at_1_GPa_of_pressure": {"PBEsol": 0.91, "r²SCAN": 0.9, "RPBE": 0.88}, "range_of_the_methods_in_decades": 1.0}}}, "agreement_of_the_methods": "Each of the defect's volumes and slopes has 3 methods. Of the 6 that aren't close to zero, they agree on every sign, and their range is a median 21% of the largest size.", "series_in_PBEsol": {"hydrostatic_pressure": {"volume_change_%": [-1.5, 0.0, 1.5], "pressure_GPa": [2.62, 0.0, -2.42], "lowest_form": {"mean_distance_from_Pd_to_its_11_nearest_Cu_Å": [2.547, 2.559, 2.571], "mean_distance_from_an_empty_site_of_Cu_to_its_neighbours_Å": [2.484, 2.499, 2.515]}, "saddle": {"mean_distance_from_Pd_to_its_4_nearest_Cu_Å": [2.397, 2.41, 2.421], "mean_distance_from_an_empty_site_of_Cu_to_its_neighbours_less_any_that_has_left_its_site_Å": [2.542, 2.556, 2.569]}, "barrier_eV": [0.993, 0.978, 0.964]}, "biaxial_strain_on_(1 1 1)_unless_another_is_named": {"strain_%": [-2.0, -1.0, 0.0, 1.0, 2.0], "stress_GPa": [-7.39, -3.45, 0.0, 3.0, 5.59], "volume_change_per_unit_strain": 1.28, "lowest_form": {"plane": ["(1 -1 -1)", "(1 -1 -1)", null, "(1 1 1)", "(1 1 1)"], "mean_distance_from_Pd_to_its_11_nearest_Cu_Å": [2.542, 2.55, 2.559, 2.571, 2.583], "mean_distance_from_an_empty_site_of_Cu_to_its_neighbours_Å": [2.474, 2.486, 2.499, 2.513, 2.526]}, "saddle": {"plane": ["(1 -1 -1)", "(1 -1 -1)", null, "(1 1 1)", "(1 1 1)"], "mean_distance_from_Pd_to_its_4_nearest_Cu_Å": [2.396, 2.403, 2.41, 2.423, 2.437], "mean_distance_from_an_empty_site_of_Cu_to_its_neighbours_less_any_that_has_left_its_site_Å": [2.534, 2.545, 2.556, 2.569, 2.583]}, "barrier_eV": [0.959, 0.971, 0.978, 0.94, 0.887]}, "uniaxial_stress_along_[1 0 0]_unless_another_is_named": {"strain_%": [-1.0, 0.0, 1.0], "stress_GPa": [-0.84, 0.0, 0.92], "volume_change_per_unit_strain": 0.17, "lowest_form": {"direction": ["[1 0 0]", null, "[0 0 1]"], "mean_distance_from_Pd_to_its_11_nearest_Cu_Å": [2.559, 2.559, 2.563], "mean_distance_from_an_empty_site_of_Cu_to_its_neighbours_Å": [2.497, 2.499, 2.5]}, "saddle": {"direction": ["[1 0 0]", null, "[0 0 1]"], "mean_distance_from_Pd_to_its_4_nearest_Cu_Å": [2.41, 2.41, 2.415], "mean_distance_from_an_empty_site_of_Cu_to_its_neighbours_less_any_that_has_left_its_site_Å": [2.554, 2.556, 2.557]}, "barrier_eV": [0.949, 0.978, 0.919]}}, "run_times": ["PBEsol relaxation and search for lower states of the perfect supercell, in the DFT code (108 atoms): 77 s on 16 vCPUs (AMD EPYC).", "PBEsol relaxation and search for lower states, in the DFT code (107 atoms): 535 s on 16 vCPUs (AMD EPYC).", "PBEsol relaxations and searches for lower states under strain of the perfect supercell, in the DFT code, 5 runs (108 atoms): 120 to 403 s each on 16 vCPUs (AMD EPYC).", "PBEsol relaxations and searches for lower states under strain, in the DFT code, 2 runs (107 atoms): 1,009 to 3,131 s each on 16 vCPUs (Intel Xeon).", "PBEsol relaxations and searches for lower states under strain, in the DFT code, in which at least one calculation stopped for want of memory (107 atoms): 1,787 s on 16 vCPUs (Intel Xeon).", "PBEsol relaxations and searches for lower states under strain, in the DFT code (107 atoms): 1,133 s on 32 vCPUs (Intel Xeon).", "PBEsol saddle search, in the DFT code (107 atoms): 483 s on 16 vCPUs (AMD EPYC).", "PBEsol saddle search and search for lower states, in the DFT code (107 atoms): 304 s on 16 vCPUs (AMD EPYC).", "PBEsol saddle searches and searches for lower states under strain, in the DFT code, 3 runs (107 atoms): 765 to 2,889 s each on 16 vCPUs (AMD EPYC, Intel Xeon).", "r²SCAN relaxation and search for lower states of the perfect supercell, in the DFT code (108 atoms): 148 s on 16 vCPUs (AMD EPYC).", "r²SCAN relaxation and search for lower states, in the DFT code (107 atoms): 579 s on 16 vCPUs (AMD EPYC).", "r²SCAN saddle search and search for lower states, in the DFT code (107 atoms): 245 s on 16 vCPUs (AMD EPYC).", "RPBE relaxation and search for lower states of the perfect supercell, in the DFT code (108 atoms): 75 s on 16 vCPUs (AMD EPYC).", "RPBE relaxation and search for lower states, in the DFT code (107 atoms): 761 s on 16 vCPUs (Intel Xeon).", "RPBE saddle search and search for lower states, in the DFT code (107 atoms): 602 s on 16 vCPUs (AMD EPYC)."]}